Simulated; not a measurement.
{"formula": "Mg3Al2Si3O12", "space_group": "Ia-3d", "property": "the band gap as a Kohn–Sham gap plus an explicit derivative discontinuity", "method": {"name": "the GLLB-SC potential, starting from the crystal as relaxed in r²SCAN", "program": "GPAW 26.7.0", "in_general": "Kuisma and colleagues' potential (2010) models exact exchange, and jumps when an electron is added. It runs self-consistently on the ground state's structure, in any antiferromagnetic order, without spin–orbit coupling. Against measured gaps (Tran and Blaha's list, 2017), at measured cells, ours err by 0.35 eV without bias for 29 common s–p semiconductors. They average 0.8 eV too high for 19 wide-gap insulators, and 0.9 too low for four copper(I) compounds. GPAW gives the levels and the discontinuity, and our own scripts find the band edges. Any check in JDFTx uses pseudopotentials from an atomic solver of our own, since it can't read GPAW's files."}, "structure": {"cell": {"a": 11.449}, "sites": [["Mg", "24c", 0.125, 0, 0.25], ["Al", "16a", 0, 0, 0], ["Si", "24d", 0.375, 0, 0.25], ["O", "96h", 0.033, 0.5506, 0.3467]], "relaxed_in": "r²SCAN", "starting_structure": "a measured one from the Crystallography Open Database"}, "values": {"band_gap_in_GLLB-SC_in_eV": null, "excess_of_the_least_direct_gap_over_the_band_gap_in_GLLB-SC_in_eV": null}, "notes_on_the_results": {"notes": ["Band gap in GLLB-SC, by GPAW, on the structure that r²SCAN gave: not settled, since the electrons did not reach self-consistency."]}, "run_times": {"this_calculation": ["GPAW, GLLB-SC ground state and band-edge search, with its SCF unconverged (80 atoms, 3×3×3 k-mesh): 4.6 h on 16 vCPUs (AMD EPYC)."]}}